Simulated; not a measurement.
{"formula": "Ca2MgP2", "space_group": "Cmc2_1", "property": "orbital make-up of the electronic states", "method": {"name": "r²SCAN, with Löwdin's projections of the states", "program": "our DFT code", "known_error": "In our tests on 61 crystals, our DFT code and VASP agreed within 0.05 eV on a centre and 1 point on a share nine times in ten, but another choice of orbitals often changes a share by 10 to 60% of itself, and typically moves a centre by 0.1 eV, or by 0.3 for an early metal's d and 0.7 for a metal's p."}, "notes": ["Our DFT code projects the states on free atoms' orbitals, made orthogonal by Löwdin's method, and our own script averages over energy, so counts and shares are approximate.", "A shell's centre is the mean energy of the middle 80% of its filled states, over all its element's atoms, and its marks are the means around their 10% and 90% points. Its count includes its share of the bonds, so a formally empty shell has one too.", "Energies are from the valence-band top, and states are counted down to −17 eV. A shell may have gaps between its marks, so its centre is a mean and needn't be a level. Weight in a distant band can pull a mark far out, and the centre too.", "The shares of the highest filled and the lowest empty state are means over any states that are degenerate with them. Those within 0.3 eV can differ, since a flatter band nearby can outweigh that state.", "The rest of the states lies in shells that aren't named, such as most elements' outer s, or in no orbital, as between the atoms. Most metals' empty p shells aren't projected on, so their neighbours' counts and shares take in part of that weight.", "The empty d shell of Ca is projected on for the shares, and not for the counts.", "The d shell of Ca is wide enough to take in part of the neighbours' states, so its weight in the filled states can be too high.", "The remaining notes are on the crystal's structure and ground state.", "The gap in r²SCAN is typically 20 to 30% too narrow, by our tests."], "structure": {"cell": {"a": 4.175, "b": 15.83, "c": 7.132}, "sites": [["Ca", "4a", 0, 0.0371, 0], ["Ca", "4a", 0, 0.2021, 0.3394], ["Mg", "4a", 0, 0.4029, 0.1541], ["P", "4a", 0, 0.1757, 0.7454], ["P", "4a", 0, 0.44, 0.7952]], "relaxed_in": "r²SCAN", "starting_structure": "a calculated one, made by putting other elements into a structure from the Materials Project or the Crystallography Open Database and relaxing it with the learned potential PET-OMat"}, "values": {"filled_shells": {"P 3p": {"electrons_per_atom": 5.0, "centre_eV": -1.45, "lower_mark_eV": -3.0, "upper_mark_eV": -0.5}}, "shares_within_0.3_eV_of_the_valence_band_top_percent": {"P 3p": 85, "Ca 3d": 12, "the rest": 3}, "shares_within_0.3_eV_of_the_conduction_band_bottom_percent": {"Ca 3d": 79, "P 3p": 3, "the rest": 19}, "shares_of_the_highest_filled_state_percent": {"P 3p": 89, "Ca 3d": 8, "the rest": 3}, "shares_of_the_lowest_empty_state_percent": {"Ca 3d": 80, "P 3p": 1, "the rest": 19}}, "ground_state": {"method": "r²SCAN", "program": "our DFT code", "energy_above_hull_meV_per_atom": 0, "magnetic_order": "none"}, "run_times": {"this_property": ["Our DFT code, r²SCAN single point with density of states, 2 runs (10 atoms, 144 k-points, 1,568-point k-mesh for the density of states): 37 to 44 s each on 16 vCPUs (AMD EPYC).", "Of these, the runs added for the analysis of the shells (methods run: r²SCAN) used 12 vCPU-minutes.", "Of these, the runs added for the analysis of the band edges (methods run: r²SCAN) used 9.9 vCPU-minutes.", "A calculation may also rest on runs that weren't added for it."]}}